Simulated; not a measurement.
{"formula": "AgGa0.233In0.767O2", "space_group": "R-3m", "property": "random alloy", "of": {"alloy": "AgGa1-xInxO2", "x": 0.767}, "method": {"name": "r²SCAN on a special quasirandom cell of 120 atoms, at 0 K and without the entropy of mixing; the gap is HSE06's without spin–orbit coupling, self-consistent on one k-point, plus what a dense mesh adds in the end members, and with degenerate band edges averaged", "program": "The DFT code, and icet 4.0 for the arrangement", "known_error": "In our tests on 80 compounds of Cu or Ag, HSE06 missed the measured gap by 0.35 eV on average, and was usually too narrow; in 15 alloys, mostly of tetrahedral semiconductors, its bowing was 0.2 eV off on average."}, "notes": ["The distances are means over each shared site's 6 nearest atoms.", "Our list of phases has no other structure of this formula, so none was compared.", "Coordinates of k are in the reciprocal axes of the conventional cell."], "structure": {"cell": {"a": 3.213, "c": 18.871}, "sites": [["Ag", "3a", 0, 0, 0], [{"Ga": 0.233, "In": 0.767}, "3b", 0, 0, 0.5], ["O", "6c", 0, 0, 0.1106]], "relaxed_in": "r²SCAN", "starting_structure": "one between the relaxed AgGaO2 and AgInO2, both begun in the structure of AgGaO2, which is a calculated one from the Open Quantum Materials Database"}, "values": {"band_gap_eV": 1.66, "band_gap_with_spin_orbit_eV": 1.65, "gap_type": "indirect", "valence_top_at": "near k = (0.16, 0.42, 1)", "conduction_bottom_at": "Γ", "least_direct_gap_at_the_points_calculated_eV": 2.67, "bowing_at_this_x_eV": 0.3, "end_members_gaps_in_this_structure_eV": {"AgGaO2": 2.02, "AgInO2": 1.62}, "mixing_energy_meV_per_atom": 14.4, "interaction_parameter_eV_per_shared_site": 0.323, "formation_energy_eV_per_atom": -1.27, "density_g_per_cm3": 7.21, "volume_Å3_per_atom": 14.06, "volume_above_vegards_law_percent": -0.1, "mean_nearest_neighbour_distances_Å": {"Ga–O": 2.02, "In–O": 2.17}}, "ground_state": {"method": "r²SCAN", "program": "dft", "energy_above_hull_meV_per_atom": 14}, "notes_on_the_results": {"notes": ["The structure is the supercell's average, in AgGaO2's symmetry, and the atoms lie up to 0.24 Å from its sites. A learned potential took the relaxation's first steps, and DFT finished it.", "The formation energy is relative to fcc Ag, α-Ga, tetragonal In and O₂ molecules."]}, "run_times": {"this_property": ["r²SCAN single point, 12 runs: from 2 s (4 atoms, 256 k-points, light settings) to 6 s (4 atoms, 240 k-points) on 4 vCPUs, summing to 53 s.", "r²SCAN relaxation, 2 runs (4 atoms): 5 s (256 k-points, 6 steps) and 7 s (432 k-points, 5 steps) on 4 vCPUs.", "r²SCAN relaxation (120 atoms, 2×2×2 k-mesh, 4 steps): 3.0 min on 16 vCPUs (Intel Xeon).", "r²SCAN single point with band energies, 6 runs (4 atoms): from 4 s (30 k-points, bands at 4 k-points) to 9 s (400 k-points, bands at 214 k-points) on 4 vCPUs (AMD EPYC), summing to 35 s.", "r²SCAN single point with band energies (120 atoms, 1 k-point, bands at 16 k-points): 78 s on 16 vCPUs (AMD EPYC).", "The learned potential PET-MAD, first guess at the structure, which DFT may not use (4 atoms): 13 s on 4 vCPUs (AMD EPYC).", "The learned potential PET-MAD, relaxations of the shaken end members, with the choice of their supercell (120 atoms): 59 s on 4 vCPUs (AMD EPYC).", "HSE06 single point with band energies, 4 runs (4 atoms, bands at 4 k-points): from 7 s (30 k-points) to 14 s (432 k-points) on 16 vCPUs (AMD EPYC), summing to 39 s.", "icet and the learned potential PET-MAD, search for a special quasirandom structure, and its relaxation to start DFT from (120 atoms): 56 s on 4 vCPUs (AMD EPYC).", "r²SCAN+SOC single point with band energies, 2 runs (4 atoms, 30 k-points, bands at 4 k-points): 6 s each on 4 vCPUs (AMD EPYC).", "HSE06 single point with unfolded bands (120 atoms, 1 k-point, bands at 4 k-points): 33 min on 32 vCPUs (AMD EPYC).", "Together these used 19 vCPU-hours.", "Its runs, timed or not, include those on its pure end members."]}}